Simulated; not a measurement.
{"formula": "LuOI", "space_group": "P4/nmm", "property": "orbital make-up of the electronic states", "method": {"name": "r²SCAN+rVV10, with Löwdin's projections of the states", "program": "our DFT code", "known_error": "In our tests on 61 crystals, our DFT code and VASP agreed within 0.05 eV on a centre and 1 point on a share nine times in ten, but another choice of orbitals often changes a share by 10 to 60% of itself, and typically moves a centre by 0.1 eV, or by 0.3 for an early metal's d and 0.7 for a metal's p."}, "notes": ["Our DFT code projects the states on free atoms' orbitals, made orthogonal by Löwdin's method, and our own script averages over energy, so counts and shares are approximate.", "A shell's centre is the mean energy of the middle 80% of its filled states, over all its element's atoms, and its marks are the means around their 10% and 90% points. Its count includes its share of the bonds, so a formally empty shell has one too.", "What a shell has below the lowest energy that is counted, as in the 2s bands of N, O and F, is left out, so its count can be short.", "Energies are from the valence-band top, and states are counted down to −12 eV. A shell may have gaps between its marks, so its centre is a mean and needn't be a level. Weight in a distant band can pull a mark far out, and the centre too.", "The shares of the highest filled and the lowest empty state are means over any states that are degenerate with them. Those within 0.3 eV can differ, since a flatter band nearby can outweigh that state.", "The d shell of Lu is wide enough to take in part of the neighbours' states, so its weight in the filled states can be too high.", "r²SCAN puts Lu's filled 4f levels too high, so their centre is too shallow.", "These states are calculated without spin–orbit coupling, which would split I 5p and Lu 4f.", "The remaining notes are on the crystal's structure and ground state.", "The gap in r²SCAN+rVV10 is typically 20 to 30% too narrow, by our tests.", "With spin–orbit coupling a gap in r²SCAN+rVV10 is usually too narrow, so it needn't be nearer the real one than the gap without."], "caution": "Some of these results are doubtful; see the notes after them.", "values": {"filled_shells": {"Lu 5d": {"electrons_per_atom": 1.4, "centre_eV": -3.47, "lower_mark_eV": -7.2, "upper_mark_eV": -1.3}, "Lu 4f": {"electrons_per_atom": 14.0, "centre_eV": -3.3, "lower_mark_eV": -3.7, "upper_mark_eV": -2.9}, "O 2p": {"electrons_per_atom": 4.9, "centre_eV": -3.33, "lower_mark_eV": -4.8, "upper_mark_eV": -1.5}, "I 5p": {"electrons_per_atom": 5.3, "centre_eV": -1.68, "lower_mark_eV": -3.4, "upper_mark_eV": -0.5}}, "shares_within_0.3_eV_of_the_valence_band_top_percent": {"I 5p": 89, "Lu 5d": 5, "O 2p": 4, "Lu 4f": 1, "the rest": 1}, "shares_within_0.3_eV_of_the_conduction_band_bottom_percent": {"Lu 5d": 56, "O 2p": 3, "the rest": 41}, "shares_of_the_highest_filled_state_percent": {"I 5p": 90, "O 2p": 5, "Lu 5d": 4, "Lu 4f": 1, "the rest": 1}, "shares_of_the_lowest_empty_state_percent": {"Lu 5d": 50, "O 2p": 6, "the rest": 44}}, "structure": {"origin_choice": 2, "cell": {"a": 3.842, "c": 9.159}, "sites": [["Lu", "2c", 0.25, 0.25, 0.116], ["O", "2a", 0.75, 0.25, 0], ["I", "2c", 0.25, 0.25, 0.6788]], "relaxed_in": "r²SCAN+rVV10", "starting_structure": "a measured one from the Crystallography Open Database"}, "ground_state": {"method": "r²SCAN+rVV10", "program": "our DFT code", "energy_above_hull_meV_per_atom": 0, "magnetic_order": "none"}, "notes_on_the_results": {"notes": ["The rest of the states lies in shells that aren't named, such as most elements' outer s, or in no orbital, as between the atoms. At the conduction-band bottom it is so large that the named shells are a poor description. Most metals' empty p shells aren't projected on, so their neighbours' counts and shares take in part of that weight."]}, "run_times": {"this_property": ["Our DFT code, r²SCAN+rVV10 single point with density of states (6 atoms, 147 k-points, 1,350-point k-mesh for the density of states): 8 s on 16 vCPUs (AMD EPYC)."]}}